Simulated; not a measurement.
{"material": "amorphous Si₆₀La₂₆Al₁₄ oxide", "nominal_atomic_percent": {"Al": 5.0, "La": 9.29, "O": 64.29, "Si": 21.43}, "how_its_cells_were_made": "The learned potential PET-MAD-S 1.6 cooled 6 melts of about 98 atoms (starting temperature 3900 to 4300 K) at 85 to 95 K/ps, with its pressure corrected to DFT's, to 45% of their starting temperature, and then to 300 K in a few ps. VASP, in r²SCAN+rVV10 without spin, then relaxed each glass's atoms and volume at 0 K. Springs kept the hot anions from pairing. So fast a quench leaves more disorder than a real glass has, and the composition may really crystallise or unmix.", "cell": "Number 5 of 6. One cell's values scatter about the glass's.", "atoms_in_the_cell": {"Al": 5, "La": 9, "O": 63, "Si": 21}, "structure": {"method": "A learned potential's quench, last relaxed in r²SCAN+rVV10 by our DFT code.", "cubic_cell_side_angstrom": 10.989, "positions_angstrom": {"Al": [[1.92, 4.87, 9.37], [5.27, 0.63, 6.47], [1.05, 4.52, 5.81], [1.39, 9.06, 5.39], [7.62, 8.71, 4.56]], "La": [[8.73, 5.57, 4.02], [5.73, 6.91, 1.24], [2.51, 6.61, 3.28], [0.93, 8.13, 10.51], [0.54, 0.69, 8.75], [4.16, 3.53, 4.58], [8.16, 2.24, 1.0], [8.36, 2.95, 8.5], [7.23, 6.77, 8.16]], "O": [[2.09, 4.73, 4.41], [3.43, 2.51, 1.6], [8.49, 2.07, 5.29], [9.78, 7.57, 8.13], [1.79, 10.72, 5.08], [9.18, 8.15, 3.94], [6.92, 1.6, 3.06], [5.12, 0.01, 2.23], [7.43, 6.73, 10.51], [1.32, 1.72, 0.22], [10.69, 10.18, 10.53], [10.35, 3.98, 5.47], [8.68, 3.4, 3.07], [0.42, 5.97, 9.38], [2.74, 6.06, 8.37], [0.08, 3.98, 0.93], [4.21, 5.03, 2.03], [9.34, 10.22, 7.8], [7.61, 5.61, 1.79], [4.68, 7.75, 7.84], [3.75, 3.74, 8.72], [2.63, 1.32, 8.33], [5.18, 3.73, 10.93], [6.52, 3.73, 4.57], [4.39, 10.21, 6.93], [8.16, 9.54, 0.27], [10.17, 1.98, 7.21], [7.08, 9.46, 8.85], [1.69, 0.9, 2.73], [1.35, 6.46, 1.19], [10.74, 5.67, 3.0], [6.9, 6.17, 5.95], [0.92, 3.43, 9.3], [0.47, 5.88, 6.75], [3.22, 8.02, 10.13], [8.32, 4.2, 10.63], [9.14, 5.15, 8.02], [7.08, 10.12, 3.81], [7.67, 8.91, 6.35], [6.74, 7.31, 3.71], [7.17, 0.82, 10.23], [0.19, 1.77, 4.69], [9.96, 2.15, 10.22], [9.42, 0.51, 1.53], [6.39, 4.27, 8.49], [4.55, 5.86, 4.57], [10.55, 10.48, 3.73], [2.76, 8.21, 5.98], [9.83, 6.25, 0.54], [0.79, 9.31, 8.33], [4.55, 2.23, 6.75], [2.67, 4.54, 10.93], [5.56, 9.67, 0.03], [10.78, 8.85, 6.02], [4.94, 6.02, 9.7], [5.25, 8.26, 5.4], [4.1, 8.53, 1.89], [3.11, 10.87, 0.73], [2.24, 3.42, 6.62], [5.17, 0.83, 4.73], [0.94, 8.33, 3.77], [10.34, 8.92, 1.68], [6.94, 0.47, 7.1]], "Si": [[0.83, 0.46, 4.04], [5.1, 4.37, 9.41], [10.06, 2.41, 5.66], [0.31, 2.94, 10.71], [3.79, 7.04, 9.02], [8.33, 5.65, 0.33], [7.72, 10.09, 7.46], [5.79, 6.78, 4.95], [4.42, 9.96, 1.2], [4.19, 8.69, 6.55], [2.41, 1.24, 1.33], [10.42, 8.98, 7.54], [3.22, 2.6, 7.63], [3.81, 3.96, 0.88], [10.47, 8.92, 3.31], [6.05, 0.28, 3.5], [6.98, 10.22, 10.34], [10.5, 6.04, 8.03], [9.63, 10.13, 0.75], [7.62, 2.7, 4.06], [0.03, 5.56, 1.44]]}}, "density": {"method": "The volume that VASP's r²SCAN+rVV10 gave after the learned potential's quench.", "known_error": "It was 4% from the measured density (root mean square) in 45 oxide glasses and dense films.", "g_per_cm3": 3.73}, "thermal_conductivity": {"method": "Calculated by the harmonic theory of Allen and Feldman, in r²SCAN+rVV10 without spin, by our plane-wave PAW DFT code. That relaxed the cell's atoms again at its volume, to 0.003 eV/Å, and found its force constants by perturbation theory, at 500 eV and Γ. They were interpolated to 4×4×4 wavevectors, with the long-ranged forces of the Born charges. A mode's diffusivity sums its couplings to the others by the heat flux, and we gave that sum's delta function a Gaussian's standard deviation of 1.4 meV, which is four spacings of the lower half of the modes. The modes have Bose–Einstein statistics, and the structure is frozen at every temperature. Anharmonicity, the long free paths of sound waves, any electrons' heat and a film's interfaces are left out.", "known_error": "It usually reads low, and it failed its check on films. For about 55 bulk oxide glasses at room temperature, it gave a median 0.8 of the measured value, and 0.65 to 1.1 for eight in ten. About a quarter of those were measured as diffusivities, which we multiplied by our own heat capacities. For 19 oxide and nitride films the median was 0.8 too, but that range was 0.5 to 1.6, and it predicted the changes between one laboratory's films no better than assuming none. In–Zn and In–Ga–Zn oxides read 0.45 to 0.75, and no oxide of Hf or Zr could be checked. Other temperatures are nearly unchecked, and the cold values can be much lower still, as Si₃N₄'s was at 100 K.", "cautions": ["Some of these results are doubtful; see the notes after them."], "at_300_k_w_per_m_k": 0.797, "along_x_y_and_z_at_300_k_w_per_m_k": [0.816, 0.758, 0.817], "by_temperature_w_per_m_k": {"100 K": 0.428, "150 K": 0.571, "200 K": 0.671, "250 K": 0.743, "300 K": 0.797, "400 K": 0.87, "500 K": 0.915, "600 K": 0.944}, "notes_on_the_results": {"cautions": ["In this cell, some interpolated modes away from Γ are imaginary, and are left out."]}}, "dielectric_response": {"method": "Perturbation theory in r²SCAN+rVV10 by our DFT code, on a shifted 2×2×2 mesh, with the ions' part from the harmonic modes at Γ. One soft mode can dominate that part in a cell.", "known_error": "These weren't themselves checked against measurements. In 356 oxide cells both constants were a median 2% above those of a method in VASP, whose static constant erred by about 25% against measured oxides. That one was 1.6 to 1.8 times too high for five of nine films with much La or Zr, and only 0.4 to 0.6 of the four highest measured constants, those of Nb₂O₅, SrTa₂O₆, LaLuO₃ and a bismuth borate.", "electronic_dielectric_constant": 2.86, "static_dielectric_constant": 10.7, "mean_born_charges_e": {"Al": 2.83, "La": 3.98, "O": -1.87, "Si": 3.22}}, "run_times": ["r²SCAN+rVV10 relaxation, perturbation theory with a field and Allen–Feldman sums in our DFT code (98 atoms): 454 s on 16 vCPUs (AMD EPYC)."]}